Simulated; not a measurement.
{"formula": "Rb2ZrH6", "space_group": "Ama2", "property": "spin–orbit splittings at the band edges", "method": {"name": "r²SCAN with spin–orbit coupling", "program": "dft", "known_error": "In our tests on 11 semiconductors with no atom heavier than tellurium, r²SCAN's split-off energies were typically 5% under the measured ones (in Carrier and Wei, arXiv:cond-mat/0403409), while its gaps are usually too narrow, and its spin splittings have had only one test against measurement (Sakano et al., arXiv:1205.3005)."}, "notes": ["The bands, and so the gap, were made self-consistent with spin–orbit coupling, with no atom moved.", "Coordinates of k are in the reciprocal axes of the conventional cell.", "The remaining notes are on the crystal's structure and ground state.", "The gap in r²SCAN is typically 20 to 30% too narrow, by our tests."], "values": {"r²SCAN_gap_without_the_coupling_eV": 3.42, "r²SCAN_gap_with_the_coupling_eV": 3.42, "valence_top_at": "zone-boundary point k = (0, 1, 0)", "conduction_bottom_at": "zone-boundary point k = (0, 1, 0)", "valence_spin_splitting_meV": 0, "valence_spin_splitting_coefficient_α_eV_Å": "under 0.05", "conduction_spin_splitting_meV": 0, "conduction_spin_splitting_coefficient_α_eV_Å": 0.07}, "structure": {"cell": {"a": 6.529, "b": 11.951, "c": 6.735}, "sites": [["Rb", "8c", 0.0022, 0.1632, 0], ["Zr", "4b", 0.25, 0.4635, 0.0301], ["H", "4a", 0, 0, 0.3238], ["H", "4b", 0.25, 0.3239, 0.1751], ["H", "4b", 0.25, 0.3357, 0.8409], ["H", "4b", 0.25, 0.4879, 0.3187], ["H", "8c", 0.0498, 0.0899, 0.5904]], "relaxed_in": "r²SCAN", "starting_structure": "a guess, made by putting other elements into another crystal's structure, and relaxing or resizing it with learned potentials"}, "ground_state": {"method": "r²SCAN", "program": "dft", "energy_above_hull_meV_per_atom": 0, "magnetic_order": "none"}, "notes_on_the_results": {"notes": ["Without the coupling, neither edge is a threefold level that lies clear of the other bands, so no split-off energy is given.", "Spins at the valence edge: the band's two branches lie within 1 meV of each other. Near the zone-boundary point k = (0, 1, 0) they have no splitting that is linear in k, or one with a coefficient under 0.05 eV Å. The fit gives about 0.013, which is too small to be resolved here.", "Spins at the conduction edge: the band's two branches lie within 1 meV of each other. Near the zone-boundary point k = (0, 1, 0) they part by 2αk, with a linear coefficient α of 0.07 eV Å along [1 0 0] and next to nothing across it. The spins keep mostly to one axis, along [0 1 0]. Their component along it makes up 95% of their squared length, with each direction of k weighted by its splitting squared. Rashba's pattern makes up 71% of the spins' squared length, with the same weights.", "The remaining notes are on the crystal's structure and ground state.", "The crystal's relaxation began in space group Cc with 18 atoms in the primitive cell, and ended within 0.03 Å of the higher symmetry of space group Ama2."]}, "run_times": {"this_property": ["r²SCAN+SOC single point with band energies (18 atoms, 32 k-points, with a search for the band edges over many further k-points): 28 s on 16 vCPUs (Intel Xeon)."]}}